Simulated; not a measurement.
{"formula": "Cu3Sn", "space_group": "I4/mmm", "property": "Mössbauer parameters", "of": {"nucleus": "119Sn"}, "method": {"name": "r²SCAN", "program": "dft", "known_error": "In our tests its isomer shifts missed 27 measured ones by 0.12 mm/s on average, and its splittings were typically a quarter off, and too large for tin(II)."}, "notes": ["The parameters are for atoms at rest. Velocities are for the γ ray of 23.87 keV. The splitting has the sign of eQVzz, for the excited level's tabulated quadrupole moment Q of −132 mb (Stone, IAEA, INDC(NDS)-0833, 2021).", "The isomer shift is against CaSnO₃ or SnO₂, from the density at the nucleus by a straight line that is fitted to the measured shifts of 27 sites. How well it ranks similar crystals hasn't been tested.", "Spin–orbit coupling is left out, which can move the gradients at and beside Sn. In our tests it moved some heavy elements' by next to nothing, and Bi's in Bi₂Se₃ by over half.", "The remaining notes are on the crystal's structure and ground state.", "r²SCAN puts grey tin, the reference for Sn, about 0.1 eV per atom too far below white tin, the metal (against the real difference in Mehl et al., arXiv:2010.07168). So a metal's formation energy can be about 0.1 eV too high for each Sn atom, as our fit to measured intermetallics also finds, with a wide scatter. That changes its energy above the hull only where elemental Sn is a competing phase."], "caution": "The crystal's structure or ground state is in some doubt; see the notes after the results.", "structure": {"cell": {"a": 3.851, "c": 7.552}, "sites": [["Cu", "2a", 0, 0, 0], ["Cu", "4d", 0, 0.5, 0.25], ["Sn", "2b", 0, 0, 0.5]], "relaxed_in": "r²SCAN", "starting_structure": "a calculated one from the Alexandria database"}, "values": {"sites": {"Sn": {"isomer_shift_mm_per_s": 1.5, "quadrupole_splitting_mm_per_s": null}}}, "ground_state": {"method": "r²SCAN", "program": "dft", "energy_above_hull_meV_per_atom": 68, "magnetic_order": "none"}, "notes_on_the_results": {"notes": ["At Sn the calculation gives a quadrupole splitting of 0.00 mm/s, from Vzz = +0.047 along c and η = 0 (a coarser mesh of k-points changes it by 0.01 mm/s), with Vzz in 10²¹ V/m². The mesh changes the quadrupole splitting by more than its size, so it isn't given as a value.", "By Löwdin's projections, Sn's valence shell holds 1.51 s and 3.49 p electrons, of which the p orbital along the axis of Vzz holds 1.18 electrons, and the two across it 1.15 each on average. These counts move charge from anions to cations, so they compare only between sites with like neighbours, and to about 0.03 electron. In our tests an imbalance of under 0.2 electron followed the gradient poorly. In a few test crystals an s electron was worth about +3.6 mm/s of shift, and a p electron −0.4.", "The remaining notes are on the crystal's structure and ground state.", "Another structure of this formula, one from the Materials Project in space group P6_3/mmc, lies 41 meV per atom below the crystal."]}, "run_times": {"this_property": ["r²SCAN single point with electric field gradients (4 atoms, 18,000 k-points): 20 s on 16 vCPUs (AMD EPYC).", "r²SCAN single point with electric field gradients (4 atoms, 6,615 k-points): 24 s on 4 vCPUs (AMD EPYC).", "r²SCAN single point (4 atoms, 3,456 k-points): 19 s on 4 vCPUs (AMD EPYC).", "Together these used 8.2 vCPU-minutes."]}}